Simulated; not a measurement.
{"formula": "CsTl2AsO4", "space_group": "Imm2", "property": "refractive index and optical absorption", "method": {"name": "r²SCAN by independent particles, moved to HSE06's gap, without excitons, local fields, phonons or spin–orbit coupling", "program": "dft", "known_error": "In our tests on 54 crystals with direct gaps over 1.2 eV, it missed the refractive index measured below the gap by 3% on average, while Abbe numbers were about a quarter too high, and absorption near the edge was often only half the measured."}, "notes": ["If p, d or f levels of Tl form a band edge, spin–orbit coupling mixes them, which can shrink the spread between polarisations.", "The onsets share the error of HSE06's gap. In our tests on 150 semiconductors to which it gave 1 to 4 eV, HSE06 missed the measured gap by 0.3 eV on average, and was up to about 1 eV too narrow in ionic ones.", "Coordinates of k are in the reciprocal axes of the conventional cell.", "The remaining notes are on the crystal's structure and ground state.", "The gap in r²SCAN is typically 20 to 30% too narrow, by our tests.", "With spin–orbit coupling a gap in r²SCAN is usually too narrow, so it needn't be nearer the real one than the gap without."], "caution": "Some of these results are doubtful; see the notes after them.", "structure": {"cell": {"a": 5.912, "b": 8.623, "c": 6.758}, "sites": [["Cs", "2a", 0, 0, 0], ["Tl", "4d", 0, 0.2238, 0.4979], ["As", "2b", 0, 0.5, 0.0185], ["O", "4c", 0.2604, 0, 0.3779], ["O", "4d", 0, 0.3358, 0.1567]], "relaxed_in": "r²SCAN", "starting_structure": "a calculated one, made by putting other elements into a structure from the Materials Project or the Crystallography Open Database and relaxing it with the learned potential PET-OMat"}, "values": {"refractive_index_at_long_wavelengths": 1.95, "electronic_permittivity": 3.81, "refractive_index_at_589_nm": 2.01, "refractive_index_at_589_nm_by_polarisation": {"along a": 2.01, "along b": 2.03, "along c": 2.0}, "birefringence_at_long_wavelengths": 0.028, "birefringence_at_589_nm": 0.035, "abbe_number": 21, "onset_of_direct_absorption_at_1_per_μm_eV": 3.75, "onset_above_band_gap_eV": 0.04, "onset_of_direct_absorption_at_10_per_μm_eV": 4.42, "direct_absorption_at_589_nm_per_μm": 0, "efficiency_of_an_ideal_solar_cell_0.5_μm_thick_by_direct_absorption_percent": 0.4}, "ground_state": {"method": "r²SCAN", "program": "dft", "energy_above_hull_meV_per_atom": 29, "magnetic_order": "none"}, "notes_on_the_results": {"notes": ["Every transition is moved up by 0.61 eV, which makes the least direct gap 3.71 eV, as in HSE06. That is also its band gap.", "The transition across r²SCAN's least direct gap, at the zone-boundary point k = (0, 1, 0), is allowed: its Kane energy 2|p|²/m is 2.09 eV, as a mean over polarisations (0.00 along a, 6.3 along b and 0.00 along c).", "Some polarisation reaches 1 per μm at 3.71 eV, and at 4.23 eV all of them do, a spread of 0.51 eV. By axis, it is first reached at 4.23 eV along a, 3.71 eV along b and 4.22 eV along c.", "Up to 11 eV, the mean ε₂, smoothed by 0.1 eV, has peaks of 5.9 at 6.1 eV, 4.6 at 6.9 eV and 3.1 at 8.8 eV.", "Spin–orbit coupling, which is left out, narrows the least direct gap by 0.10 eV, and may move the onsets by as much."]}, "run_times": {"this_property": ["HSE06 single point with band energies (8 atoms, 45 k-points, bands at 4 k-points): 12 s on 16 vCPUs (Intel Xeon).", "r²SCAN single point with independent-particle optics (8 atoms, 96 k-points, 48-point k-mesh for the optics, 71 bands, k·p interpolation between the k-points): 33 s on 4 vCPUs (Intel Xeon).", "r²SCAN single point with independent-particle optics (8 atoms, 96 k-points, 1 k-point for the optics, 16 empty bands): 15 s on 4 vCPUs (Intel Xeon).", "Together these used 6.4 vCPU-minutes."]}}